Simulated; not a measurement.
{"formula": "Zr2NiZn", "space_group": "P4/mmm", "property": "Bader charges", "method": {"name": "r²SCAN, with Bader's analysis of the density", "program": "our DFT code", "known_error": "In our tests on over 100 crystals, our DFT code's and VASP's mean charges of an element differed by 0.01 e in the median, and by about 0.3 e at most, in perchlorates, where our DFT code's match a calculation with all the electrons."}, "notes": ["A Bader charge is not an oxidation state: in a salt it's usually smaller, and in an alloy it also counts how the atoms share the space.", "Our own script averages the atoms' charges, and gives any maximum of the density on a bond between two like atoms of a non-metal or metalloid to those atoms.", "Electrons between the atoms, as in an electride, count as an atom's unless the density has a maximum there."], "caution": "The crystal's structure or ground state is in some doubt; see the notes after the results.", "values": {"mean_charges_e": {"Zr": 1.23, "Ni": -1.37, "Zn": -1.08}, "mean_basin_volumes_Å3": {"Zr": 15.7, "Ni": 18.7, "Zn": 19.5}}, "structure": {"cell": {"a": 3.269, "c": 6.512}, "sites": [["Zr", "2g", 0, 0, 0.2384], ["Ni", "1c", 0.5, 0.5, 0], ["Zn", "1d", 0.5, 0.5, 0.5]], "relaxed_in": "r²SCAN", "starting_structure": "a calculated one from the Alexandria database"}, "ground_state": {"method": "r²SCAN", "program": "our DFT code", "energy_above_hull_meV_per_atom": 92, "magnetic_order": "antiferromagnetic"}, "notes_on_the_results": {"notes": ["The remaining notes are on the crystal's structure and ground state.", "DFT often gives a metal weak moments that the real one lacks, so this one's may not be real."]}, "run_times": {"this_property": ["Our DFT code, r²SCAN single point with Bader charges (8 atoms, 1,536 k-points, spin-polarised): 25 s on 16 vCPUs (AMD EPYC)."]}}